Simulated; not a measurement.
{"molecule": "RuCl(NH2)", "what": "How amidochlororuthenium ionises, takes up an electron and breaks into ions, in the gas", "formula": "H2ClNRu", "ligands": {"NH2": "amido"}, "about": "Each species is calculated as one molecule in vacuum, in its lowest form found. Molecules are chosen to fill series, and some have never been made.", "series": ["The ions of MCl(NH2), in the gas", "The ions of Ru(NH2)X, in the gas", "The ions of RuClX, in the gas", "The ions of RuClₙ(NH2), in the gas", "The ions of RuCl₂₋ₙ(NH2)ₙ, in the gas", "Ions by the loss of Cl from MCl(NH2), in the gas", "Ions by the loss of X from Ru(NH2)X, in the gas", "Ions by the loss of Cl from RuClX, in the gas", "Ions by the loss of Cl from RuClₙ(NH2), in the gas", "Ions by the loss of NH2 from MCl(NH2), in the gas", "Ions by the loss of NH2 from Ru(NH2)X, in the gas", "Ions by the loss of X from RuClX, in the gas", "Ions by the loss of NH2 from RuClₙ(NH2), in the gas"], "method": {"program": "PySCF 2.15.1, with density fitting. Our own code converges most of its orbitals, by direct minimisation, moves the atoms, and does some of its sums in a faster order.", "structures": "Relaxed in ωB97X-D3(BJ) and def2-TZVP (def2-SVP on C and H past 12 atoms), with core potentials beyond Kr, and with diffuse s and p functions for an anion. Differences of its forces gave the harmonic vibrations. Hirshfeld's charges and spins rest on spherical, spin-restricted Hartree–Fock atoms in their ground configurations, with fractional fillings.", "search": "A neutral's shapes, conformers and spins were searched with the learned potential OrbMol-v2, and then with DFT. Each ion was relaxed in its likely spins, first in def2-SVP, from the neutral's structure, from forms that the potential proposed and, with up to 8 atoms, from stretched and bent ones. It's the lowest form that any start reached, even if its bonds changed. Other isomers weren't searched for, and may lie lower.", "energies": "Differences of single points on those structures, with all electrons and scalar relativity (X2C), in x2c-TZVPPall with diffuse s, p and d functions (on H, x2c-TZVPall with a diffuse s). Each electronic state is the lowest found in ωB97X-D3(BJ), and the other methods start from it. Open shells are unrestricted, and so is a singlet where that was found to lower it. The main method is ωB97M-V, whose VV10 term is added after convergence, and B2GP-PLYP is a double hybrid. Each species has the spin that is lowest in ωB97M-V, unless all three other functionals put another lower. PBE0, and r²SCAN more so, tend to spread a hole or an extra electron too widely, which makes such ions too stable. An anion counts only if it holds its electron, in ωB97M-V and at its own structure, since the energy of one that doesn't depends on the basis.", "CCSD(T)": "On BHandHLYP's determinant of the same state, in x2c-QZVPPall with diffuse s to f functions (on H, x2c-TZVPPall with diffuse s and p). The empty orbitals are cut to the natural ones with fillings over about 10⁻⁴, and MP2 adds the rest. The valence is correlated, with the outer core of groups 1 to 12 and the filled d shell of groups 13 and 14. It isn't extrapolated to a complete basis.", "shared_terms": "Every method's value includes the same spin–orbit shift, from two-component X2C with Boettger's screening, in a split-valence basis, with 30% exact and 70% non-collinear Slater exchange, whose spin part is scaled where a transition metal's spin would otherwise change. In tests that scaling itself lowered a state by up to 0.14 eV (2% of an ionisation energy), and which states had it isn't recorded. The shift can also miss much of a degenerate level's lowering, which matters most in small radicals of heavy metals. Adiabatic values and thresholds are for 0 K, with the same unscaled zero-point energies. Vertical ones have none. An affinity is positive where the anion lies below the neutral.", "neutrals_whose_search_was_refined_in_PBE0-D3(BJ)_in_dft": ["RuCl", "NH2"]}, "checks_against_measurements": ["On 24 measured vertical ionisation energies of transition metals' compounds (d⁰ and d¹⁰ halides and oxides, metallocenes and two carbonyls), ωB97M-V is off by a mean of 0.22 eV (2.3%), which passes the limit of 5% that was set beforehand, as do its trends. It had no case like this one, so this counts as unchecked.", "On 23 measured adiabatic ionisation energies of transition metals' compounds (small oxides, carbonyls, Cp compounds and three monofluorides), ωB97M-V is off by a mean of 0.22 eV (2.9%), which passes the limit of 5% that was set beforehand, as do its trends. It had no case like this one, so this counts as unchecked.", "On 36 measured adiabatic electron affinities of transition metals' compounds (mostly oxides and carbonyls, with only two halides), ωB97M-V is off by a mean of 0.20 eV (9.8%), which passes the limit of 12% that was set beforehand, as do its trends. It had no case like this one, so this counts as unchecked.", "On 14 measured vertical detachment energies (two thirds of them of metal halides' closed-shell anions), ωB97M-V is off by a mean of 0.13 eV (2.7%), but that is too few to judge. It gave no value for 1 more. Its mean signed error is -2.0%, and its largest is 0.22 eV. Its differences between related molecules are 17% off, and 5 of the 5 that are clearly not zero have the right sign. The other methods' mean errors are PBE0-D3(BJ) 11.1% on 14, r²SCAN-D4 15.0% on 14, B2GP-PLYP-D3(BJ) 5.4% on 14, CCSD(T) 1.2% on 14.", "On 16 measured thresholds of dissociative ionisation (of halomethanes, three hydrides and three carbonyls), ωB97M-V is off by a mean of 0.25 eV (2.1%), which passes the limit of 3% that was set beforehand, as do its trends. It had no case like this one, so this counts as unchecked.", "Vertical affinities and the other thresholds have no check of their own."], "check_of_the_search": "120 of these molecules, of up to 25 atoms, were drawn at random and calculated again from other starts, with twice the search. Of 63 main-group ones, 59 kept their ionisation energies and adiabatic affinity within 0.05 eV (about 0.5% of an ionisation energy), and in 1 a value changed by over 0.2 eV or only one search found the ion. Of 57 with a transition metal, 54 kept their ionisation energies and adiabatic affinity within 0.05 eV (about 0.5% of an ionisation energy), and in none a value changed by over 0.2 eV or only one search found the ion.", "check_in_a_second_code": "Psi4 1.11 repeated ωB97M-V's single points for 56 small molecules drawn at random, from its own first guess and with no search for the electronic state. Of 99 adiabatic ionisation energies and affinities, 88 agree within 0.02 eV (about 0.2% of an ionisation energy, or 1% of an affinity), and 9 differ by over 0.1 eV. In 8 of those Psi4's total energies are the higher, as they would be if it stopped in a higher state. The median difference is 0.3 meV. ", "doubts": ["Some of these results are doubtful; see the notes after them."], "ionisation": {"vertical_ionisation_energy": {"eV": {"ωB97M-V": 8.84, "PBE0-D3(BJ)": 8.7, "r²SCAN-D4": 8.52, "B2GP-PLYP-D3(BJ)": 8.93, "CCSD(T)": 8.8}, "agreement": "They agree on its sign, and span 0.41 eV (5% of ωB97M-V's).", "of_which_eV": {"spin–orbit": -0.01}}, "adiabatic_ionisation_energy": {"eV": {"ωB97M-V": 8.52, "PBE0-D3(BJ)": 8.39, "r²SCAN-D4": 8.24, "B2GP-PLYP-D3(BJ)": 8.54, "CCSD(T)": 8.46}, "agreement": "They agree on its sign, and span 0.30 eV (4% of ωB97M-V's).", "of_which_eV": {"zero-point": 0.06, "spin–orbit": 0.02}}, "the_ion's_relaxation_from_the_neutral's_structure_in_ωB97M-V_eV": -0.4, "the_orbital_that_is_emptied_in_ωB97M-V": {"percent_on": {"N 2p": 76, "Ru 4d": 19, "Cl 3p": 4}, "rms_radius_Å": 1.6, "without_that_electron_it_is_a": "quartet"}}, "attachment": {"vertical_electron_affinity": {"eV": {"ωB97M-V": 1.85, "PBE0-D3(BJ)": 1.64, "r²SCAN-D4": 1.67, "B2GP-PLYP-D3(BJ)": 1.85, "CCSD(T)": 1.87}, "agreement": "They agree on its sign, and span 0.23 eV (12% of ωB97M-V's).", "of_which_eV": {"spin–orbit": 0.01}}, "adiabatic_electron_affinity": {"eV": {"ωB97M-V": 1.95, "PBE0-D3(BJ)": 1.71, "r²SCAN-D4": 1.75, "B2GP-PLYP-D3(BJ)": 1.92, "CCSD(T)": 1.95}, "agreement": "They agree on its sign, and span 0.24 eV (12% of ωB97M-V's).", "of_which_eV": {"zero-point": 0.03, "spin–orbit": 0.01}}, "anion's_vertical_detachment_energy": {"eV": {"ωB97M-V": 2.02, "PBE0-D3(BJ)": 1.8, "r²SCAN-D4": 1.83, "B2GP-PLYP-D3(BJ)": 2.01, "CCSD(T)": 2.03}, "agreement": "They agree on its sign, and span 0.23 eV (11% of ωB97M-V's).", "of_which_eV": {"spin–orbit": 0.01}}, "the_ion's_relaxation_from_the_neutral's_structure_in_ωB97M-V_eV": -0.07, "the_extra_electron's_orbital_in_the_relaxed_anion_in_ωB97M-V": {"percent_on": {"Ru 4d": 75, "Ru 5s": 22}, "rms_radius_Å": 1.4, "without_that_electron_it_is_a": "quintet"}}, "breaking": {"a_threshold_is": "The least energy that an electron has to bring, for two parts at rest in their lowest forms. An ion can appear later than that, since no barrier or rate of breaking is calculated, and attachment happens only at the molecule's resonances, which aren't calculated either. A negative threshold means that the step gives out energy. To break a bond into neutrals or an ion pair, an electron usually has to excite the molecule first, which can take several eV more than the energy given. Only the breaks that are listed were calculated, and another, such as one within a ligand or the loss of H2 or HX, may need less.", "breaks": [{"parts": [{"species": "Ru(NH2)", "name": "amidoruthenium", "spins": {"Ru(NH2)": "quartet", "Ru(NH2)⁺": "quintet", "Ru(NH2)⁻": "triplet"}, "in_ωB97M-V_eV": {"adiabatic ionisation energy": 7.3, "adiabatic electron affinity": 0.73}}, {"species": "Cl", "name": "chlorine atom", "spins": {"Cl": "doublet", "Cl⁺": "triplet", "Cl⁻": "singlet"}, "in_ωB97M-V_eV": {"adiabatic ionisation energy": 12.99, "adiabatic electron affinity": 3.59}}], "thresholds": [{"bond dissociation energy at 0 K": "RuCl(NH2) → Ru(NH2) + Cl", "eV": {"ωB97M-V": 4.04, "PBE0-D3(BJ)": 4.13, "r²SCAN-D4": 4.26, "B2GP-PLYP-D3(BJ)": 4.08, "CCSD(T)": 4.18}, "agreement": "They agree on its sign, and span 0.22 eV (5% of ωB97M-V's).", "of_which_eV": {"zero-point": -0.05, "spin–orbit": -0.05}}, {"dissociative ionisation": "e⁻ + RuCl(NH2) → Ru(NH2)⁺ + Cl + 2 e⁻", "eV": {"ωB97M-V": 11.34, "PBE0-D3(BJ)": 11.38, "r²SCAN-D4": 11.52, "B2GP-PLYP-D3(BJ)": 11.33, "CCSD(T)": 11.45}, "agreement": "They agree on its sign, and span 0.19 eV (2% of ωB97M-V's).", "of_which_eV": {"zero-point": -0.03, "spin–orbit": -0.03}, "dissociation_energy_of_RuCl(NH2)⁺_into_these_in_ωB97M-V_eV": 2.82}, {"dissociative ionisation": "e⁻ + RuCl(NH2) → Ru(NH2) + Cl⁺ + 2 e⁻", "eV": {"ωB97M-V": 17.02, "PBE0-D3(BJ)": 17.1, "r²SCAN-D4": 17.29, "B2GP-PLYP-D3(BJ)": 16.96, "CCSD(T)": 17.08}, "agreement": "They agree on its sign, and span 0.33 eV (2% of ωB97M-V's).", "of_which_eV": {"zero-point": -0.05, "spin–orbit": -0.03}, "dissociation_energy_of_RuCl(NH2)⁺_into_these_in_ωB97M-V_eV": 8.5}, {"dissociative attachment": "e⁻ + RuCl(NH2) → Ru(NH2)⁻ + Cl", "eV": {"ωB97M-V": 3.3, "PBE0-D3(BJ)": 3.42, "r²SCAN-D4": 3.43, "B2GP-PLYP-D3(BJ)": 3.39, "CCSD(T)": 3.27}, "agreement": "They agree on its sign, and span 0.16 eV (5% of ωB97M-V's).", "of_which_eV": {"zero-point": -0.05, "spin–orbit": -0.15}, "dissociation_energy_of_RuCl(NH2)⁻_into_these_in_ωB97M-V_eV": 5.25}, {"dissociative attachment": "e⁻ + RuCl(NH2) → Ru(NH2) + Cl⁻", "eV": {"ωB97M-V": 0.45, "PBE0-D3(BJ)": 0.61, "r²SCAN-D4": 0.69, "B2GP-PLYP-D3(BJ)": 0.57, "CCSD(T)": 0.66}, "agreement": "They agree on its sign, and span 0.24 eV (53% of ωB97M-V's).", "of_which_eV": {"zero-point": -0.05, "spin–orbit": -0.01}, "dissociation_energy_of_RuCl(NH2)⁻_into_these_in_ωB97M-V_eV": 2.4}, {"ion pair": "e⁻ + RuCl(NH2) → Ru(NH2)⁺ + Cl⁻ + e⁻", "eV": {"ωB97M-V": 7.76, "PBE0-D3(BJ)": 7.86, "r²SCAN-D4": 7.94, "B2GP-PLYP-D3(BJ)": 7.82, "CCSD(T)": 7.93}, "agreement": "They agree on its sign, and span 0.18 eV (2% of ωB97M-V's).", "of_which_eV": {"zero-point": -0.03, "spin–orbit": 0.01}}]}, {"parts": [{"species": "RuCl", "name": "ruthenium monochloride", "spins": {"RuCl": "quartet", "RuCl⁺": "quintet", "RuCl⁻": "quintet"}, "in_ωB97M-V_eV": {"adiabatic ionisation energy": 8.3, "adiabatic electron affinity": 1.24}}, {"species": "NH2", "name": "amino radical", "spins": {"NH2": "doublet", "NH2⁺": "triplet", "NH2⁻": "singlet"}, "in_ωB97M-V_eV": {"adiabatic ionisation energy": 11.11, "adiabatic electron affinity": 0.67}}], "thresholds": [{"bond dissociation energy at 0 K": "RuCl(NH2) → RuCl + NH2", "eV": {"ωB97M-V": 2.91, "PBE0-D3(BJ)": 3.06, "r²SCAN-D4": 3.19, "B2GP-PLYP-D3(BJ)": 3.05, "CCSD(T)": 3.19}, "agreement": "They agree on its sign, and span 0.28 eV (10% of ωB97M-V's).", "of_which_eV": {"zero-point": -0.14, "spin–orbit": -0.16}}, {"dissociative ionisation": "e⁻ + RuCl(NH2) → RuCl⁺ + NH2 + 2 e⁻", "eV": {"ωB97M-V": 11.21, "PBE0-D3(BJ)": 11.21, "r²SCAN-D4": 11.24, "B2GP-PLYP-D3(BJ)": 11.23, "CCSD(T)": 11.31}, "agreement": "They agree on its sign, and span 0.10 eV (1% of ωB97M-V's).", "of_which_eV": {"zero-point": -0.13, "spin–orbit": 0.0}, "dissociation_energy_of_RuCl(NH2)⁺_into_these_in_ωB97M-V_eV": 2.69}, {"dissociative ionisation": "e⁻ + RuCl(NH2) → RuCl + NH2⁺ + 2 e⁻", "eV": {"ωB97M-V": 14.02, "PBE0-D3(BJ)": 14.15, "r²SCAN-D4": 14.27, "B2GP-PLYP-D3(BJ)": 14.13, "CCSD(T)": 14.31}, "agreement": "They agree on its sign, and span 0.29 eV (2% of ωB97M-V's).", "of_which_eV": {"zero-point": -0.2, "spin–orbit": -0.16}, "dissociation_energy_of_RuCl(NH2)⁺_into_these_in_ωB97M-V_eV": 5.5}, {"dissociative attachment": "e⁻ + RuCl(NH2) → RuCl⁻ + NH2", "eV": {"ωB97M-V": 1.67, "PBE0-D3(BJ)": 1.73, "r²SCAN-D4": 1.68, "B2GP-PLYP-D3(BJ)": 1.65, "CCSD(T)": 1.62}, "agreement": "They agree on its sign, and span 0.11 eV (7% of ωB97M-V's).", "of_which_eV": {"zero-point": -0.14, "spin–orbit": -0.01}, "dissociation_energy_of_RuCl(NH2)⁻_into_these_in_ωB97M-V_eV": 3.62}, {"dissociative attachment": "e⁻ + RuCl(NH2) → RuCl + NH2⁻", "eV": {"ωB97M-V": 2.24, "PBE0-D3(BJ)": 2.52, "r²SCAN-D4": 2.65, "B2GP-PLYP-D3(BJ)": 2.4, "CCSD(T)": 2.47}, "agreement": "They agree on its sign, and span 0.41 eV (18% of ωB97M-V's).", "of_which_eV": {"zero-point": -0.15, "spin–orbit": -0.16}, "dissociation_energy_of_RuCl(NH2)⁻_into_these_in_ωB97M-V_eV": 4.19}, {"ion pair": "e⁻ + RuCl(NH2) → RuCl⁺ + NH2⁻ + e⁻", "eV": {"ωB97M-V": 10.54, "PBE0-D3(BJ)": 10.67, "r²SCAN-D4": 10.71, "B2GP-PLYP-D3(BJ)": 10.58, "CCSD(T)": 10.59}, "agreement": "They agree on its sign, and span 0.17 eV (2% of ωB97M-V's).", "of_which_eV": {"zero-point": -0.14, "spin–orbit": 0.0}}]}], "notes": ["In ωB97M-V the lowest dissociative ionisation here is e⁻ + RuCl(NH2) → RuCl⁺ + NH2 + 2 e⁻, at 11.21 eV. It's the lowest in the other methods too.", "In ωB97M-V the lowest dissociative attachment here is e⁻ + RuCl(NH2) → Ru(NH2) + Cl⁻, at 0.45 eV. It's the lowest in the other methods too."]}, "structures": [{"species": "RuCl(NH2)", "spin": "quintet", "⟨S²⟩_in_ωB97M-V": 6.01, "spins_relaxed": ["singlet", "triplet", "quintet"], "electronic_energies_of_other_low_spins_over_this_one_eV": {"triplet": {"ωB97M-V": 0.33, "PBE0-D3(BJ)": 0.42, "r²SCAN-D4": 0.4, "B2GP-PLYP-D3(BJ)": 0.42}}, "starts_relaxed": {"by the learned potential": 78, "by DFT": 15}, "in_ωB97X-D3(BJ)": {"parts": [{"part": "Ru", "count": 1, "Hirshfeld_charge_e": 0.51, "Hirshfeld_spin": 3.44}, {"part": "Cl", "count": 1, "distances_Å": {"Ru–Cl": 2.266}, "Hirshfeld_charge_e": -0.33, "Hirshfeld_spin": 0.21}, {"part": "NH2", "count": 1, "distances_Å": {"Ru–N": 1.943}, "Hirshfeld_charge_e": -0.18, "Hirshfeld_spin": 0.35}], "angles_degrees": {"Cl–Ru–N": [180]}, "zero_point_energy_eV": 0.679, "harmonic_wavenumbers_cm⁻¹": "67 97 378 390 572 651 1555 3575 3665", "atoms_Å": "Ru 0.000 0.000 0.000; Cl 1.819 -0.957 -0.955; N -1.561 0.826 0.811; H -2.414 0.343 1.057; H -1.644 1.804 1.052"}}, {"species": "RuCl(NH2)⁺", "spin": "quartet", "⟨S²⟩_in_ωB97M-V": 3.76, "spins_relaxed": ["doublet", "quartet", "sextet"], "electronic_energies_of_other_low_spins_over_this_one_eV": {"doublet": {"ωB97M-V": 0.28, "PBE0-D3(BJ)": 0.35, "r²SCAN-D4": 0.38, "B2GP-PLYP-D3(BJ)": 0.43, "note": "This is a mixture of spins (⟨S²⟩ is 1.36 in ωB97M-V), so the pure doublet's gap may differ much."}}, "starts_relaxed": {"by the learned potential": 54, "by DFT": 15}, "in_ωB97X-D3(BJ)": {"parts": [{"part": "Ru", "count": 1, "Hirshfeld_charge_e": 0.85, "Hirshfeld_spin": 2.49}, {"part": "Cl", "count": 1, "distances_Å": {"Ru–Cl": 2.129}, "Hirshfeld_charge_e": 0.0, "Hirshfeld_spin": 0.33}, {"part": "NH2", "count": 1, "distances_Å": {"Ru–N": 1.829}, "Hirshfeld_charge_e": 0.14, "Hirshfeld_spin": 0.18}], "angles_degrees": {"Cl–Ru–N": [112]}, "zero_point_energy_eV": 0.735, "harmonic_wavenumbers_cm⁻¹": "125 313 476 728 793 794 1578 3475 3574", "atoms_Å": "Ru 0.000 0.000 0.000; Cl 0.760 -0.436 -1.941; N -1.632 0.824 -0.058; H -2.476 0.301 -0.289; H -1.717 1.801 -0.337"}}, {"species": "RuCl(NH2)⁻", "spin": "quartet", "⟨S²⟩_in_ωB97M-V": 3.77, "spins_relaxed": ["doublet", "quartet", "sextet"], "starts_relaxed": {"by the learned potential": 54, "by DFT": 12}, "in_ωB97X-D3(BJ)": {"parts": [{"part": "Ru", "count": 1, "Hirshfeld_charge_e": -0.1, "Hirshfeld_spin": 2.73}, {"part": "Cl", "count": 1, "distances_Å": {"Ru–Cl": 2.333}, "Hirshfeld_charge_e": -0.5, "Hirshfeld_spin": 0.12}, {"part": "NH2", "count": 1, "distances_Å": {"Ru–N": 2.012}, "Hirshfeld_charge_e": -0.4, "Hirshfeld_spin": 0.15}], "angles_degrees": {"Cl–Ru–N": [179]}, "zero_point_energy_eV": 0.652, "harmonic_wavenumbers_cm⁻¹": "84 101 280 308 497 541 1530 3548 3630", "atoms_Å": "Ru 0.000 0.000 0.000; Cl 1.779 -0.931 -1.187; N -1.518 0.801 1.048; H -2.423 0.348 1.054; H -1.673 1.801 1.032"}}], "notes_on_the_results": {"doubts": ["The methods disagree on the spin of Ru(NH2)⁻: the quintet is lower in B2GP-PLYP-D3(BJ), by up to 0.04 eV. The relaxed Ru(NH2)⁻ is taken as the triplet in every method.", "In ωB97M-V, Ru(NH2)⁻ is a mixture of spins (⟨S²⟩ is 2.43, against 2.00 for a pure triplet), and no energy is corrected for that.", "In ωB97M-V, RuCl(NH2)⁺ at the neutral's structure is a mixture of spins (⟨S²⟩ is 4.25, against 3.75 for a pure quartet), and no energy is corrected for that.", "The lowest state of RuCl(NH2) at the anion's structure differs from the anion's by more than one electron's orbital, so a spectrum's first strong band may be another's."]}, "run_times": ["search over shapes, conformers and spins, with the learned potential OrbMol-v2, 2 runs (4 to 5 atoms): 19 to 27 s each on 4 vCPUs (AMD EPYC, Intel Xeon).", "ωB97X-D3(BJ) relaxations of a neutral species, with its vibrations, and its single points in four functionals and with spin–orbit coupling, and its ions at that structure, its Hartree–Fock orbitals and its dipole in small fields, in PySCF, 5 runs (1 to 5 atoms): 20 to 805 s each on 4 vCPUs (AMD EPYC, Intel Xeon).", "CCSD(T) in a quadruple-zeta basis, in PySCF, 12 runs (2 to 5 atoms): 70 to 601 s each on 8 vCPUs (AMD EPYC, Intel Xeon).", "search over the ions' shapes, conformers and spins, with the learned potential OrbMol-v2, 3 runs (3 to 5 atoms): 16 to 30 s each on 4 vCPUs (AMD EPYC, Intel Xeon).", "ωB97X-D3(BJ) relaxations of a cation, with its vibrations, and its single points in four functionals and with spin–orbit coupling, in PySCF, 5 runs (1 to 5 atoms): 14 to 728 s each on 4 vCPUs (AMD EPYC, Intel Xeon).", "ωB97X-D3(BJ) relaxations of an anion, with its vibrations, and its single points in four functionals and with spin–orbit coupling, in PySCF, 5 runs (1 to 5 atoms): 13 to 652 s each on 4 vCPUs (AMD EPYC, Intel Xeon).", "CCSD(T) in a quadruple-zeta basis, in PySCF, 6 runs (1 to 3 atoms): 6 to 10 s each on 4 vCPUs (AMD EPYC)."]}